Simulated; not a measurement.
{"formula": "Cs3RhCl6", "space_group": "C2/m", "property": "relaxed structure and formation energy", "method": {"name": "r²SCAN+rVV10", "program": "dft"}, "notes": ["A learned potential took the relaxation's first steps, and DFT finished it. No distortion of lower symmetry was looked for, except any that an order of spins or orbitals brings, so the crystal may be unstable against one.", "The hull is built from a list of measured and predicted phases of these elements, in the same method. Most of those were relaxed by a learned potential and then loosely by DFT, which in a few left the potential's cell as it was.", "In our tests the cohesive energies of 22 transition metals missed by 0.4 eV per atom on average, and a compound carries its elements' errors in proportion.", "A label such as Cs1 counts that element's sites, in the structure's order.", "The formation energy is relative to bcc Cs, fcc Rh and Cl₂ molecules.", "In our tests on compounds of Rh, Ir, Pd, Pt or Au with oxygen or a halogen, the gap in r²SCAN+rVV10 was typically 30 to 50% narrower than HSE06's, which may itself be too wide."], "structure": {"cell": {"a": 12.954, "b": 7.419, "c": 8.076, "beta": 122.36}, "sites": [["Cs", "2a", 0, 0, 0], ["Cs", "4i", 0.2351, 0, 0.737], ["Rh", "2d", 0, 0.5, 0.5], ["Cl", "4i", 0.2958, 0, 0.2329], ["Cl", "8j", 0.0451, 0.2772, 0.3415]], "relaxed_in": "r²SCAN+rVV10", "before_relaxation": {"source": "a calculated one from the Open Quantum Materials Database", "space_group": "C2/m", "cell": {"a": 13.294, "b": 7.621, "c": 8.102, "beta": 123.36}, "sites": [["Cs", "2a", 0, 0, 0], ["Cs", "4i", 0.2378, 0, 0.7328], ["Rh", "2d", 0, 0.5, 0.5], ["Cl", "4i", 0.2966, 0, 0.2255], ["Cl", "8j", 0.0446, 0.2813, 0.3418]]}}, "values": {"formation_energy_eV_per_atom": -1.796, "energy_above_hull_meV_per_atom": 37, "cohesive_energy_eV_per_atom": 3.4, "band_gap_eV": 2.25, "gap_is_direct": true, "least_direct_gap_eV": 2.25, "density_g_per_cm3": 3.62, "volume_Å3_per_atom": 32.78, "magnetic_order": "none", "dimensions_of_bonding": 3, "is_polar": false, "nearest_neighbours_Å": {"Rh–Cl": 2.35, "Cs–Cl": 3.23}, "neighbours": {"Cs1": "6 Cl (4 at 3.23 and 2 at 3.24 Å) [CsCl₆ octahedron, angles 79 to 101°]", "Cs2": "9 Cl at 3.47 to 3.92 Å [3 more Cl at 4.54 to 4.66 Å]", "Rh": "6 Cl at 2.35 Å [RhCl₆ octahedron]", "Cl1": "1 Rh at 2.35 Å and 4 Cs (1 at 3.24, 1 at 3.64 and 2 at 3.75 Å)", "Cl2": "1 Rh at 2.35 Å and 4 Cs at 3.23 to 3.92 Å"}, "lowest_mixture_of_other_formulas": [{"formula": "Cs3Rh2Cl9", "space_group": "P6_3/mmc", "share_of_atoms": 0.7, "formation_energy_eV_per_atom": -1.616, "structure_is_from": "Alexandria"}, {"formula": "CsCl", "space_group": "Pm-3m", "share_of_atoms": 0.3, "formation_energy_eV_per_atom": -2.341, "structure_is_from": "the Materials Project"}], "energy_above_that_mixture_meV_per_atom": 37}, "notes_on_the_results": {"notes": ["Another structure of this formula, one built by analogy with a form of K₃RhCl₆, in space group P2_1/c, lies 32 meV per atom below the crystal. That structure has a formation energy of −1.829 eV per atom and 31.6 Å³ per atom, and is listed with 40 atoms in its primitive cell. On its own mesh of k-points, that structure's gap is 2.1 eV in r²SCAN+rVV10.", "The relaxed crystal is itself among the listed phases, one from OQMD.", "No moments survive from a start with parallel spins.", "The band gap is direct, at the zone-boundary point k = (1, 0, 0). The valence bands are as high at the zone-boundary point k = (0.5, 0.5, −0.5), to within 0.01 eV. Here k is in the reciprocal axes of the conventional cell."], "on_the_method": {"known_error": "On compounds with a large volume per atom in our tests, it missed measured formation enthalpies by 0.06 eV per atom and volumes by 1.7% on average. Its competing phases and elements may have used any of our builds. Put on one zero, their energies agreed within 0.13 meV per atom in nine of ten, but about one magnetic run in fifty ended in another state."}}, "run_times": {"relaxation_and_ground_state": ["The learned potential PET-MAD, first guess at the structure, which DFT may not use (10 atoms): 19 s on 4 vCPUs (AMD EPYC).", "r²SCAN+rVV10 single point (10 atoms, 3×3×3 k-mesh, spin-polarised): 11 s on 4 vCPUs (Intel Xeon).", "r²SCAN+rVV10 single point (10 atoms, 120 k-points): 14 s on 16 vCPUs (Intel Xeon).", "r²SCAN+rVV10 relaxation (10 atoms, 3×3×3 k-mesh, 6 steps): 7 s on 16 vCPUs (AMD EPYC).", "r²SCAN+rVV10 single point with band energies (10 atoms, 3×3×3 k-mesh, bands at 76 k-points): 9 s on 16 vCPUs (Intel Xeon).", "r²SCAN+rVV10 single point with band energies (10 atoms, 3×3×3 k-mesh, bands at 17 k-points): 7 s on 4 vCPUs (AMD EPYC).", "Together these used 10 vCPU-minutes."]}}